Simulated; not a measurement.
{"formula": "HfZr2Pd4P4", "space_group": "Pm", "property": "Bader charges", "method": {"name": "r²SCAN, with Bader's analysis of the density", "program": "our DFT code", "known_error": "In our tests on over 100 crystals, our DFT code's and VASP's mean charges of an element differed by 0.01 e in the median, and by about 0.3 e at most, in perchlorates, where our DFT code's match a calculation with all the electrons."}, "notes": ["Sites are numbered by element in the order of the structure's list, and are given only where an element's atoms differ by 0.05 e or more.", "A Bader charge is not an oxidation state: in a salt it's usually smaller, and in an alloy it also counts how the atoms share the space.", "Our own script averages the atoms' charges, and gives any maximum of the density on a bond between two like atoms of a non-metal or metalloid to those atoms.", "Electrons between the atoms, as in an electride, count as an atom's unless the density has a maximum there.", "The values leave out spin–orbit coupling."], "structure": {"cell": {"a": 6.524, "b": 3.799, "c": 7.456, "beta": 90.37}, "sites": [["Hf", "1a", 0, 0, 0], ["Zr", "1b", 0.0694, 0.5, 0.3691], ["Zr", "1b", 0.5665, 0.5, 0.5168], ["Pd", "1a", 0.3867, 0, 0.2393], ["Pd", "1a", 0.891, 0, 0.6284], ["Pd", "1b", 0.1784, 0.5, 0.7506], ["Pd", "1b", 0.6811, 0.5, 0.1219], ["P", "1a", 0.2874, 0, 0.5591], ["P", "1a", 0.7795, 0, 0.3122], ["P", "1b", 0.2778, 0.5, 0.0614], ["P", "1b", 0.7731, 0.5, 0.8133]], "relaxed_in": "r²SCAN", "starting_structure": "a calculated one from the Open Quantum Materials Database"}, "values": {"mean_charges_e": {"Hf": 1.84, "Zr": 1.72, "Pd": -0.38, "P": -0.94}, "charges_of_unlike_sites_e": {"Pd1": -0.4, "Pd2": -0.47, "Pd3": -0.34, "Pd4": -0.32, "P1": -1.0, "P2": -1.12, "P3": -0.89, "P4": -0.74}, "mean_basin_volumes_Å3": {"Hf": 13.1, "Zr": 13.3, "Pd": 17.4, "P": 18.9}}, "ground_state": {"method": "r²SCAN", "program": "our DFT code", "energy_above_hull_meV_per_atom": 11, "magnetic_order": "none"}, "run_times": {"this_property": ["Our DFT code, r²SCAN single point with Bader charges (11 atoms, 480 k-points): 27 s on 16 vCPUs (AMD EPYC)."]}}